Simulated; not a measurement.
{"formula": "C18H32Cl2N2O4", "space_group": "P-1", "property": "electric field gradients and quadrupole couplings", "method": {"name": "r²SCAN+rVV10", "program": "dft", "known_error": "In our tests on 74 crystals, 83 quadrupole couplings of various elements lay typically 10% from the measured ones, and within 25% four times in five, though small ones can be far off."}, "notes": ["The gradients are for atoms at rest. Vzz is the tensor's principal value of largest size. A coupling is the size of eQVzz/h, for the isotope's tabulated quadrupole moment Q (Stone, IAEA, INDC(NDS)-0833, 2021). A site's number counts its element's sites in the structure's order.", "Our tests had no ²H, and no ¹⁴N in a molecule. Where water or a CH₃, NH₃ or NH₄ group turns, a measured coupling is an average, and can be far smaller."], "caution": "The crystal's structure or ground state is in some doubt; see the notes after the results.", "values": {"sites": {"C1": {"Vzz_1e21_V_per_m2": 3.45, "asymmetry": 0.44}, "C2": {"Vzz_1e21_V_per_m2": 3.58, "asymmetry": 0.19}, "C3": {"Vzz_1e21_V_per_m2": 3.57, "asymmetry": 0.29}, "C4": {"Vzz_1e21_V_per_m2": 0.91, "asymmetry": 0.22}, "C5": {"Vzz_1e21_V_per_m2": 4.4, "asymmetry": 0.05}, "C6": {"Vzz_1e21_V_per_m2": 3.78, "asymmetry": 0.21}, "C7": {"Vzz_1e21_V_per_m2": 0.98, "asymmetry": 0.74}, "C8": {"Vzz_1e21_V_per_m2": 1.01, "asymmetry": 0.51}, "C9": {"Vzz_1e21_V_per_m2": 3.77, "asymmetry": 0.15}, "H1": {"Vzz_1e21_V_per_m2": 2.65, "asymmetry": 0.08, "isotope": "2H", "quadrupole_coupling_size_MHz": 0.183, "highest_NQR_line_MHz": 0.141}, "H2": {"Vzz_1e21_V_per_m2": 2.68, "asymmetry": 0.07, "isotope": "2H", "quadrupole_coupling_size_MHz": 0.185, "highest_NQR_line_MHz": 0.142}, "H3": {"Vzz_1e21_V_per_m2": 2.7, "asymmetry": 0.08, "isotope": "2H", "quadrupole_coupling_size_MHz": 0.186, "highest_NQR_line_MHz": 0.143}, "H4": {"Vzz_1e21_V_per_m2": 1.97, "asymmetry": 0.06, "isotope": "2H", "quadrupole_coupling_size_MHz": 0.136, "highest_NQR_line_MHz": 0.104}, "H5": {"Vzz_1e21_V_per_m2": 2.79, "asymmetry": 0.02, "isotope": "2H", "quadrupole_coupling_size_MHz": 0.193, "highest_NQR_line_MHz": 0.146}, "H6": {"Vzz_1e21_V_per_m2": 2.77, "asymmetry": 0.03, "isotope": "2H", "quadrupole_coupling_size_MHz": 0.192, "highest_NQR_line_MHz": 0.145}, "H7": {"Vzz_1e21_V_per_m2": 2.82, "asymmetry": 0.03, "isotope": "2H", "quadrupole_coupling_size_MHz": 0.195, "highest_NQR_line_MHz": 0.148}, "H8": {"Vzz_1e21_V_per_m2": 2.81, "asymmetry": 0.03, "isotope": "2H", "quadrupole_coupling_size_MHz": 0.194, "highest_NQR_line_MHz": 0.147}, "H9": {"Vzz_1e21_V_per_m2": 2.71, "asymmetry": 0.05, "isotope": "2H", "quadrupole_coupling_size_MHz": 0.187, "highest_NQR_line_MHz": 0.143}, "H10": {"Vzz_1e21_V_per_m2": 2.67, "asymmetry": 0.04, "isotope": "2H", "quadrupole_coupling_size_MHz": 0.184, "highest_NQR_line_MHz": 0.14}, "H11": {"Vzz_1e21_V_per_m2": 2.81, "asymmetry": 0.03, "isotope": "2H", "quadrupole_coupling_size_MHz": 0.194, "highest_NQR_line_MHz": 0.147}, "H12": {"Vzz_1e21_V_per_m2": 2.8, "asymmetry": 0.03, "isotope": "2H", "quadrupole_coupling_size_MHz": 0.194, "highest_NQR_line_MHz": 0.147}, "H13": {"Vzz_1e21_V_per_m2": 2.68, "asymmetry": 0.08, "isotope": "2H", "quadrupole_coupling_size_MHz": 0.185, "highest_NQR_line_MHz": 0.143}, "H14": {"Vzz_1e21_V_per_m2": 2.68, "asymmetry": 0.04, "isotope": "2H", "quadrupole_coupling_size_MHz": 0.185, "highest_NQR_line_MHz": 0.141}, "H15": {"Vzz_1e21_V_per_m2": 2.81, "asymmetry": 0.1, "isotope": "2H", "quadrupole_coupling_size_MHz": 0.194, "highest_NQR_line_MHz": 0.15}, "H16": {"Vzz_1e21_V_per_m2": 2.77, "asymmetry": 0.03, "isotope": "2H", "quadrupole_coupling_size_MHz": 0.192, "highest_NQR_line_MHz": 0.145}, "O1": {"Vzz_1e21_V_per_m2": -14.4, "asymmetry": 0.35, "isotope": "17O", "quadrupole_coupling_size_MHz": 8.9, "highest_NQR_line_MHz": 2.61}, "O2": {"Vzz_1e21_V_per_m2": -16.0, "asymmetry": 0.09, "isotope": "17O", "quadrupole_coupling_size_MHz": 9.91, "highest_NQR_line_MHz": 2.97}, "N": {"Vzz_1e21_V_per_m2": -3.37, "asymmetry": 0.05, "isotope": "14N", "quadrupole_coupling_size_MHz": 1.67, "highest_NQR_line_MHz": 1.27}, "Cl": {"Vzz_1e21_V_per_m2": 34.8, "asymmetry": 0.13, "Vzz_axis": "towards a neighbouring C", "isotope": "35Cl", "quadrupole_coupling_size_MHz": 68.7, "highest_NQR_line_MHz": 34.4}}}, "structure": {"cell": {"a": 7.435, "b": 8.564, "c": 9.1, "alpha": 64.23, "beta": 70.62, "gamma": 81.43}, "sites": [["C", "2i", 0.0435, 0.1752, 0.3672], ["C", "2i", 0.0509, 0.2673, 0.9064], ["C", "2i", 0.1325, 0.865, 0.4722], ["C", "2i", 0.1442, 0.7598, 0.0969], ["C", "2i", 0.1604, 0.0375, 0.3478], ["C", "2i", 0.1894, 0.3489, 0.591], ["C", "2i", 0.3014, 0.1837, 0.6017], ["C", "2i", 0.3433, 0.5321, 0.8441], ["C", "2i", 0.3582, 0.4247, 0.7452], ["H", "2i", 0.0395, 0.3191, 0.9995], ["H", "2i", 0.0459, 0.3423, 0.5872], ["H", "2i", 0.1329, 0.1468, 0.9401], ["H", "2i", 0.0942, 0.5138, 0.7119], ["H", "2i", 0.139, 0.8326, 0.1711], ["H", "2i", 0.2156, 0.636, 0.1486], ["H", "2i", 0.2242, 0.0688, 0.7062], ["H", "2i", 0.2324, 0.8323, 0.9663], ["H", "2i", 0.2581, 0.4608, 0.4771], ["H", "2i", 0.2658, 0.4658, 0.9794], ["H", "2i", 0.2757, 0.657, 0.788], ["H", "2i", 0.3257, 0.1698, 0.483], ["H", "2i", 0.4248, 0.2987, 0.7985], ["H", "2i", 0.4406, 0.1859, 0.6163], ["H", "2i", 0.4418, 0.4935, 0.613], ["H", "2i", 0.487, 0.5579, 0.8351], ["O", "2i", 0.0715, 0.3313, 0.2652], ["O", "2i", 0.2379, 0.7406, 0.4635], ["N", "2i", 0.1683, 0.3944, 0.7378], ["Cl", "2i", 0.3645, 0.0837, 0.1715]], "relaxed_in": "r²SCAN+rVV10", "starting_structure": "a measured one from the Crystallography Open Database"}, "ground_state": {"method": "r²SCAN+rVV10", "program": "dft", "energy_above_hull_meV_per_atom": 180, "magnetic_order": "none"}, "notes_on_the_results": {"notes": ["By Löwdin's projections, Cl's p orbital along the axis of Vzz holds 1.29 electrons, and the two across it 1.94 each on average. These counts move charge from anions to cations, so they compare only between sites with like neighbours, and to about 0.03 electron. In our tests such counts followed large changes of a gradient, but not always those of about 10%.", "The remaining notes are on the crystal's structure and ground state.", "Its volume ends 5% smaller than in the measured structure from which it began. The calculation leaves out thermal and zero-point expansion.", "In our tests on crystals of molecules, so narrow a gap in r²SCAN+rVV10 was typically 25 to 40% narrower than HSE06's, which may itself be too narrow."]}, "run_times": {"this_property": ["r²SCAN+rVV10 single point with electric field gradients (58 atoms, 80 k-points): 22 s on 16 vCPUs (AMD EPYC).", "r²SCAN+rVV10 single point (58 atoms, 80 k-points): 28 s on 16 vCPUs (AMD EPYC).", "Together these used 13 vCPU-minutes."]}}